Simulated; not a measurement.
{"material": "C2/m CuAl(001) on Fm-3m ErAs(100)", "family": "joints between two conductors", "design": {"substrate": "ErAs", "film": "CuAl", "fit": 1}, "method": "One abrupt interface between two stoichiometric slabs in vacuum, at 0 K, with the film strained to the substrate. Indices are on the axes of each space group's standard setting. Each crystal was relaxed beforehand in r²SCAN+rVV10 in VASP. The learned potential PET-MAD ranked its faces and endings, and with D3 chose the arrangement, and but for magnetic metals and some other magnets set the film's thinning and inner displacements and each slab's far face, which DFT holds as they are. r²SCAN+rVV10 in our DFT code (PAW, 480 eV, dipole correction) relaxed up to 6 Å on each side of the interface, and the same atoms of each slab alone, for up to three pairs of endings. The values are those of the pair with the highest work of separation less the cost of its two cuts, which is the potential's less what the bare slabs gain in DFT.", "check_against_measurements": {"summary": "The works were compared with published values for 30 pairs. The 6 pairs of solid elements, whose values rest on estimated surface energies, were 0.27 J/m² off (root mean square), but the 24 of a metal on a carbide, nitride or boride, mostly measured as liquid drops and then raised by 28% (the median by which the solid metals' calculated surface energies exceed their liquids' measured surface tensions), were 1.3 J/m² too high on average, and their differences hardly beat predicting none (1.15 against 1.26 J/m²). The work functions of 41 faces, nearly all of elements, were 0.31 eV off, and 0.11 eV too low on average. Works between other compounds, and the distance, are unchecked. About a fifth of the library was added after this comparison: most of its magnets, ordered alloys and semimetals, every crystal of over 24 atoms, and those with Pr, Nd or a noble gas.", "properties": {"work of separation": {"bar": "missed, with an error in a change of 1.18 J/m², against a bar of 0.45 and 1.44 for predicting no change", "least_change_taken_as_resolved": "1.45 J/m²"}, "contact potential": {"bar": "missed, with an error in a change of 0.41 eV, against a bar of 0.30 and 0.82 for predicting no change", "least_change_taken_as_resolved": "0.45 eV"}}}, "known_limit": "Where our DFT code holds a lanthanide's 4f shell in the core, it uses pslibrary's PAW files with an added f projector. That projector was set by agreement with VASP, so a repeat in VASP isn't wholly independent.", "warnings": ["The 4f electrons of Er are held in the core, as for a trivalent atom, by pslibrary's PAW files with an added f projector that was set by agreement with VASP.", "Nothing tests how far the two crystals would react in time, or whether this interface could be grown. Other faces, endings or oxygen contents can give very different values."], "caution": "Some of these results are doubtful; see the notes after them.", "substrate": {"formula": "ErAs", "space_group": "Fm-3m", "lattice_lengths_A": [5.739, 5.739, 5.739], "face": "(100)", "cells_in_the_ending": 1, "outer_planes_before_relaxing": "ErAs, ErAs at 2.9 Å", "on_the_relaxed_bare_face": "each element's outermost atom lies at a depth of 0.0 Å for As and 0.2 Å for Er", "bare_work_function_eV": 4.08}, "film": {"formula": "CuAl", "space_group": "C2/m", "lattice_lengths_A": [11.932, 4.062, 6.834], "face": "(001)", "cells_in_the_ending": 1, "outer_planes_before_relaxing": "Cu₂, Al₂ at 1.4 Å, Al at 1.7 Å, Cu₂ at 3.0 Å", "on_the_relaxed_bare_face": "each element's outermost atom lies at a depth of 0.0 Å for Cu and 1.0 Å for Al", "note": "The lattice lengths are the unstrained crystal's, and the bare levels the strained film's.", "bare_work_function_eV": 4.49}, "fit": "2 cells of CuAl(001) on 3 of ErAs(100), with [010] along [011], in 49.4 Å² and 90 atoms; the film is strained by +2.0% and −0.1% in the plane and −0.7% along its normal", "values": {"work_of_separation_J_per_m2": 1.7, "shortest_distance_across_A": 2.51, "contact_potential_eV": 0.41}, "standard_errors": {}, "definitions": {"work_of_separation_J_per_m2": "The energy to part the interface into two relaxed slabs, with the film still strained.", "shortest_distance_across_A": "The shortest distance between an atom of the substrate and one of the film.", "contact_potential_eV": "The film's work function less the substrate's, on the bare faces that join."}, "search": ["the learned potential PET-MAD, with D3's dispersion, relaxed 30 placings of 3 pairs of endings, and has a work of separation of 1.84 J/m² for this one", "ErAs ends, before relaxing and in one cell of its face, in ErAs, ErAs at 2.9 Å", "CuAl ends, before relaxing and in one cell of its face, in Cu₂, Al₂ at 1.4 Å, Al at 1.7 Å, Cu₂ at 3.0 Å", "the potential has no spin, and was given Y in place of Er"], "other_endings": ["in the same DFT with CuAl ending in Cu₂, CuAl₂ at 1.3 Å, Cu₂ at 2.7 Å, which ranks 0.05 J/m² behind: contact potential +0.73 eV and work of separation 1.79 J/m², with a bare work function of 4.82 eV for CuAl and Cu–As nearest across (its joined cell's furthest atom, of As, moved 0.22 Å)", "in the same DFT with CuAl ending in CuAl₂, Cu₂ at 1.3 Å, Al₂ at 2.7 Å, which ranks 0.42 J/m² behind: contact potential −0.04 eV and work of separation 1.30 J/m², with a bare work function of 4.05 eV for CuAl and Cu–As nearest across (its joined cell's furthest atom, of Al, moved 0.58 Å)"], "bonding": "shortest distance across 2.51 Å (Cu–As, the film's atom first); contacts within 1.17 times their covalent radii and 0.7 Å of both atoms' shortest: Cu–As 14.2 per nm² at 2.51–2.74 Å, Cu–Er 16.2 per nm² at 2.91–2.98 Å, Al–Er 4.0 per nm² at 3.25–3.44 Å", "structure": {"cell_A": [[4.058, 0.0, 0.0], [0.0, 12.173, 0.0], [0.0, 0.0, 43.2]], "symbols": "Er As Er As Er As Er As Er As Er As Er As Er As Er As Er As Er As Er As Er As Er As Er As Al Cu Al Cu Cu Al Al Al Cu Cu Al Cu Al Cu Cu Al Al Al Cu Cu Al Cu Al Cu Cu Al Al Al Cu Cu Al Cu Al Cu Cu Al Al Al Cu Cu Al Cu Al Cu Cu Al Al Al Cu Cu Al Cu Al Cu Cu Al Al Al Cu Cu", "substrate_atoms": 30, "positions_from_the_learned_potential_A": [[4.05, 0.0, 7.31], [2.03, 2.03, 7.16], [2.03, 2.03, 10.11], [4.05, 0.0, 10.14], [4.06, 0.0, 13.03], [2.03, 2.03, 13.03], [2.03, 2.02, 15.95], [0.0, 12.17, 15.9], [0.0, 12.07, 18.69], [2.03, 1.97, 19.06], [4.05, 4.06, 7.31], [2.03, 6.09, 7.16], [2.03, 6.09, 10.11], [4.05, 4.06, 10.14], [0.0, 4.06, 13.03], [2.03, 6.09, 13.03], [2.03, 6.08, 15.94], [0.0, 4.05, 15.97], [0.0, 4.05, 18.81], [2.03, 6.14, 19.04], [4.05, 8.12, 7.31], [2.03, 10.15, 7.16], [2.03, 10.15, 10.11], [4.05, 8.12, 10.14], [4.06, 8.12, 13.03], [2.03, 10.14, 13.03], [2.03, 10.14, 15.9], [0.0, 8.12, 15.88], [0.0, 8.19, 18.65], [2.03, 10.12, 19.19], [2.03, 2.31, 36.04], [0.0, 3.71, 36.02], [0.0, 11.18, 35.86], [0.0, 1.46, 34.91], [2.03, 12.07, 34.84], [0.0, 3.82, 33.56], [2.03, 1.76, 33.32], [0.0, 11.94, 33.07], [2.03, 3.69, 31.88], [0.0, 2.05, 31.83], [2.03, 10.53, 30.6], [0.0, 11.98, 30.57], [2.03, 1.25, 30.53], [2.03, 3.63, 29.31], [0.0, 1.99, 29.22], [0.0, 12.01, 28.01], [0.0, 3.9, 27.78], [2.03, 1.87, 27.55], [2.03, 11.89, 26.34], [0.0, 10.26, 26.25], [0.0, 0.47, 25.02], [2.03, 1.92, 25.05], [0.0, 3.37, 24.95], [2.03, 11.87, 23.72], [0.0, 10.21, 23.68], [2.03, 2.02, 22.54], [0.0, 12.07, 22.18], [0.0, 4.0, 22.05], [4.06, 1.9, 20.85], [2.03, 0.17, 20.87], [0.0, 8.39, 36.04], [2.03, 9.8, 36.02], [2.03, 5.09, 35.86], [2.03, 7.55, 34.91], [0.0, 5.98, 34.84], [2.03, 9.91, 33.56], [0.0, 7.85, 33.32], [2.03, 5.85, 33.07], [0.0, 9.78, 31.88], [2.03, 8.14, 31.83], [0.0, 4.44, 30.6], [2.03, 5.89, 30.57], [0.0, 7.34, 30.53], [0.0, 9.71, 29.31], [2.03, 8.08, 29.22], [2.03, 5.93, 28.01], [2.03, 9.99, 27.78], [0.0, 7.95, 27.55], [0.0, 5.81, 26.34], [2.03, 4.17, 26.25], [2.03, 6.57, 25.07], [0.0, 8.01, 24.97], [2.03, 9.46, 24.99], [0.0, 5.8, 23.76], [2.03, 4.15, 23.72], [4.06, 8.11, 22.4], [2.03, 6.02, 22.26], [2.03, 10.04, 22.06], [2.03, 7.96, 20.83], [0.0, 6.22, 20.83]], "relaxed_positions_A": [[4.05, 0.0, 7.31], [2.03, 2.03, 7.16], [2.03, 2.03, 10.11], [4.05, 0.0, 10.14], [4.06, 0.0, 13.03], [2.03, 2.03, 13.03], [2.03, 1.99, 15.9], [0.0, 12.14, 15.91], [0.0, 12.04, 18.68], [2.03, 1.97, 18.97], [4.05, 4.06, 7.31], [2.03, 6.09, 7.16], [2.03, 6.09, 10.11], [4.05, 4.06, 10.14], [0.0, 4.06, 13.03], [2.03, 6.09, 13.03], [2.03, 6.07, 15.87], [0.0, 4.03, 15.95], [0.0, 4.05, 18.75], [2.03, 6.12, 18.93], [4.05, 8.12, 7.31], [2.03, 10.15, 7.16], [2.03, 10.15, 10.11], [4.05, 8.12, 10.14], [4.06, 8.12, 13.03], [2.03, 10.14, 13.03], [2.03, 10.12, 15.86], [0.0, 8.1, 15.84], [0.0, 8.14, 18.56], [2.03, 10.05, 18.94], [2.03, 2.38, 36.03], [0.0, 3.78, 36.01], [0.0, 11.25, 35.85], [0.0, 1.53, 34.9], [2.03, 12.14, 34.83], [0.0, 3.9, 33.55], [2.03, 1.84, 33.3], [0.0, 12.01, 33.05], [2.03, 3.76, 31.87], [0.0, 2.13, 31.81], [2.03, 10.6, 30.58], [0.0, 12.05, 30.55], [2.03, 1.32, 30.52], [2.03, 3.7, 29.3], [0.0, 2.06, 29.2], [-0.0, 12.09, 28.0], [0.0, 3.97, 27.77], [2.03, 1.94, 27.54], [2.03, 11.97, 26.33], [0.0, 10.33, 26.24], [0.0, 0.49, 24.97], [2.03, 1.97, 25.02], [0.0, 3.44, 24.93], [2.03, 11.92, 23.69], [0.0, 10.23, 23.61], [2.03, 2.08, 22.49], [0.0, 12.1, 22.12], [0.0, 4.04, 22.0], [4.06, 1.95, 20.79], [2.03, 0.25, 20.81], [0.0, 8.47, 36.03], [2.03, 9.87, 36.01], [2.03, 5.17, 35.85], [2.03, 7.62, 34.9], [0.0, 6.06, 34.83], [2.03, 9.98, 33.55], [0.0, 7.92, 33.3], [2.03, 5.92, 33.05], [-0.0, 9.85, 31.87], [2.03, 8.21, 31.81], [0.0, 4.52, 30.58], [2.03, 5.96, 30.55], [0.0, 7.41, 30.52], [0.0, 9.78, 29.3], [2.03, 8.15, 29.2], [2.03, 6.0, 28.0], [2.03, 10.06, 27.77], [0.0, 8.03, 27.54], [0.0, 5.88, 26.33], [2.03, 4.24, 26.24], [2.03, 6.6, 25.04], [0.0, 8.07, 24.93], [2.03, 9.55, 24.95], [0.0, 5.85, 23.73], [2.03, 4.18, 23.68], [4.06, 8.14, 22.3], [2.03, 6.04, 22.19], [2.03, 10.12, 21.93], [2.03, 7.98, 20.74], [0.0, 6.21, 20.74]], "largest_force_eV_per_A": 0.059}, "notes_on_the_results": {"warnings": ["ErAs has few states at its Fermi level, which its faces, strain or doping can therefore move, and it's calculated without spin–orbit coupling."]}, "run_times": ["structure search with the learned potential PET-MAD and D3 (90 atoms): 153 s on 16 vCPUs (Intel Xeon).", "r²SCAN+rVV10 relaxation of a slab in our DFT code, 7 runs (30 to 90 atoms): 69 to 299 s each on 16 vCPUs (Intel Xeon).", "r²SCAN+rVV10 single point of a slab in our DFT code, 3 runs (90 atoms): 291 to 469 s each on 60 vCPUs (AMD EPYC, Intel Xeon).", "r²SCAN+rVV10 single point of a slab in our DFT code, 4 runs (30 to 60 atoms): 117 to 468 s each on 16 vCPUs (Intel Xeon)."]}